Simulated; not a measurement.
{"material": "amorphous SiO₂/largely crystalline HfO₂ with an oxide layer of 75% Ca and 25% Ra", "family": "dipole layers between amorphous silica and largely crystalline hafnia", "design": {"dopant": "Ca", "codopant": "Ra", "share": 25}, "added_cations_1e14_per_cm2": {"Ca": 5.44, "Ra": 1.81}, "method": "Learned potentials made this structure. NEP89 quenched the two films, and PET-MAD relaxed them, and then, with every mass set to 25 u, melted the middle of the stack at 5000 K, held it at 3200 K for 4.5 ps, cooled it to 1400 K in 9 ps and then to 100 K, and relaxed it. r²SCAN at 500 eV (PAW, Γ point, dipole correction) then relaxed it for up to 12 steps, towards 0.12 eV/Å. Atoms tagged 0 stayed where the potentials put them, and those tagged 2 moved as one body. The undoped stacks' and crystalline oxides' values were calculated beforehand in the DFT code, with the same PAW files. A threshold shift is the vacuum step of a blank, which is the same stack with a layer of HfO₂, less this stack's.", "check_against_measurements": "This method missed its check: for six elements, differences between mean shifts were 0.32 V off, where 0.25 was allowed and predicting no change gives 0.44. That supports a large change's direction, and not its size. The other quantities are unchecked. No measured shift was compared for Ca. No measured shift was compared for Ra.", "limits": "There is no silicon channel, gate metal or fixed charge, and the layer was put at the interface by hand. The potentials have no explicit long-range electrostatics. PET-MAD's energies favour large dipoles more than r²SCAN's do, so it probably exaggerates differences between layers. The slab's free faces can set its gap. The melt's height is fixed by an assumed volume for each oxide, which the added thickness mostly repeats.", "note": "This is one small glass. Its step scatters from glass to glass by 0.6 to 1.2 V, depending on the layer, so only the mean of many is a prediction. A state's shares are as the DFT code divides it among the atoms, and another division would give other shares.", "zero_of_the_shifts": "The blank only adds HfO₂ to HfO₂, which should shift nothing, yet its vacuum step lies 0.26 ± 0.05 V from that of the stack with no layer, for an unknown cause. So the zero of these shifts is unsure by about that much, and those from the blank were mostly more negative than the measured ones.", "threshold_shift_of_all_cells_V": {"mean": -1.107, "standard_error": 0.083, "cells": 127, "mean_from_the_stack_with_no_layer": -0.846}, "r2SCAN": {"vacuum_step_hafnia_less_silica_eV": -0.922, "slab_gap_eV": 4.01, "highest_filled_state_shares": {"Si": 0.04, "O": 0.94, "Hf": 0.0, "Ca": 0.0, "Ra": 0.01}, "lowest_empty_state_shares": {"Si": 0.01, "O": 0.5, "Hf": 0.46, "Ca": 0.02, "Ra": 0.01}, "threshold_shift_V": -0.873, "largest_force_left_eV_per_angstrom": 0.112, "dopants": {"Ca": {"effective_coordination_number": 4.97, "oxygen_bond_angstrom": 2.352, "share_of_its_oxygens_on_Si": 0.45, "share_of_its_oxygens_on_Hf": 0.5}, "Ra": {"effective_coordination_number": 5.81, "oxygen_bond_angstrom": 2.853, "share_of_its_oxygens_on_Si": 0.23, "share_of_its_oxygens_on_Hf": 0.77}}, "Si_O_Si_bridges": 45, "oxygens_on_one_Si": 6, "O_O_bonds": 0}, "structure_from_the_learned_potentials": {"cell_angstrom": [10.5, 10.5, 29.0], "elements": "Si O O Si O O Si O O O O O O O O O O O Si Si O Si O O O O Si Si O O Si O O Si Si O Si O Si Si O O O O Si Si O O O O O O O Si Si O O O Si Si Si O O Si O O O Si O O O Si O O O O Hf O O O O Hf O O O O Hf O O O O O O Hf O Hf O O Hf O O O O Hf Hf Hf Hf Hf O Hf Hf Hf Hf O Hf Hf Hf O Hf O O O O Hf O Hf O O O O O O O O O O Hf O O Hf O Hf O O Ca O O Ca O Ca O O Ra Ca Ca O O Ca O Ra", "tags": "0010011010001101100100001001101110110010011110000110110111001001011101011112112111121122221212222122122211212111212211221112211122121222112221121111111111111111", "positions_angstrom": [[9.808, 4.388, 6.064], [6.827, 3.411, 7.858], [9.66, 6.4, 12.125], [0.954, 9.727, 6.511], [6.502, 7.398, 5.515], [5.004, 6.786, 9.887], [3.043, 4.517, 9.246], [2.878, 5.903, 8.42], [8.662, 7.465, 9.856], [0.759, 0.532, 5.525], [5.803, 4.938, 6.067], [9.678, 7.114, 7.519], [5.826, 4.45, 14.62], [4.285, 0.821, 11.542], [9.866, 4.404, 7.678], [3.075, 8.315, 9.424], [9.689, 1.314, 11.98], [4.779, 7.23, 7.352], [6.358, 0.833, 6.499], [8.702, 0.122, 11.261], [8.28, 4.0, 5.669], [10.03, 7.358, 5.956], [0.396, 3.266, 5.571], [7.738, 0.859, 7.398], [6.192, 4.511, 10.207], [0.888, 8.255, 5.83], [6.811, 3.658, 6.261], [10.008, 6.902, 10.603], [2.086, 9.991, 11.212], [4.859, 0.7, 7.215], [0.086, 4.179, 9.084], [2.96, 7.738, 12.192], [6.002, 2.384, 12.698], [3.263, 0.778, 7.65], [5.827, 3.365, 9.124], [3.556, 4.844, 10.786], [3.914, 7.117, 8.695], [10.159, 9.804, 7.533], [5.866, 1.443, 11.458], [6.037, 6.415, 6.71], [4.265, 3.652, 8.676], [0.046, 3.795, 12.448], [5.953, 1.97, 9.904], [1.654, 3.758, 9.065], [5.083, 5.49, 10.852], [0.844, 1.93, 6.376], [7.196, 6.24, 7.869], [6.655, 10.052, 5.518], [10.175, 5.834, 5.389], [1.697, 1.951, 11.416], [10.483, 5.563, 9.872], [2.39, 1.992, 6.939], [0.767, 7.883, 10.63], [2.841, 0.881, 10.805], [7.415, 8.677, 5.912], [9.168, 9.338, 12.068], [9.976, 3.01, 10.029], [3.076, 1.007, 9.234], [9.21, 0.554, 8.045], [8.287, 7.394, 8.287], [0.114, 2.522, 11.43], [6.299, 2.237, 5.654], [8.869, 8.301, 5.268], [2.295, 8.376, 10.881], [10.222, 1.77, 7.576], [8.037, 4.596, 13.081], [7.075, 0.304, 11.496], [6.616, 5.305, 13.547], [7.6, 8.695, 7.555], [9.023, 0.3, 9.648], [2.43, 9.941, 7.179], [9.614, 5.002, 13.048], [9.921, 0.125, 20.08], [6.352, 2.244, 19.418], [7.915, 9.061, 19.148], [6.239, 9.083, 23.721], [0.022, 9.395, 16.056], [4.392, 5.493, 18.029], [2.741, 9.086, 23.723], [2.763, 0.143, 20.122], [8.691, 8.745, 15.985], [1.211, 9.562, 19.291], [10.333, 7.979, 19.272], [4.485, 6.68, 21.718], [1.557, 9.256, 17.312], [6.039, 10.456, 20.118], [4.484, 2.682, 23.295], [9.737, 6.644, 23.68], [0.987, 9.405, 21.909], [2.737, 3.831, 23.732], [9.042, 2.413, 19.016], [6.235, 1.39, 23.665], [6.947, 6.758, 14.208], [2.738, 0.02, 22.189], [0.98, 1.434, 21.71], [6.239, 0.021, 22.192], [4.483, 1.43, 21.709], [2.981, 0.258, 14.949], [9.738, 0.024, 22.195], [9.739, 9.088, 23.727], [1.084, 3.765, 19.034], [4.488, 9.403, 21.904], [7.988, 1.434, 21.713], [4.489, 7.936, 23.299], [2.673, 4.316, 17.958], [8.364, 7.19, 19.564], [0.985, 2.682, 23.3], [5.832, 4.054, 18.851], [6.232, 3.831, 23.722], [1.024, 6.323, 19.522], [7.832, 0.722, 19.34], [0.3, 2.112, 19.73], [7.99, 7.937, 23.3], [5.261, 8.085, 18.225], [6.236, 5.271, 22.198], [2.736, 5.272, 22.205], [4.348, 6.924, 19.555], [3.911, 0.601, 17.605], [0.988, 7.938, 23.304], [9.735, 1.392, 23.67], [2.507, 3.098, 16.394], [2.83, 5.447, 20.07], [7.773, 6.801, 17.745], [9.737, 5.274, 22.206], [7.991, 6.682, 21.717], [2.22, 1.144, 16.525], [1.063, 1.006, 18.304], [0.584, 8.573, 14.407], [7.988, 4.156, 21.912], [7.991, 9.405, 21.907], [2.525, 7.941, 19.526], [2.738, 6.643, 23.676], [1.403, 5.888, 17.61], [2.733, 1.389, 23.66], [0.986, 4.158, 21.917], [6.24, 6.641, 23.67], [7.058, 8.912, 17.193], [3.998, 3.058, 18.954], [4.483, 4.154, 21.907], [7.986, 2.685, 23.299], [9.735, 3.833, 23.732], [4.511, 1.116, 19.468], [9.678, 5.577, 20.018], [0.983, 6.685, 21.722], [4.982, 8.039, 13.616], [0.356, 0.736, 15.521], [10.216, 5.505, 14.441], [1.182, 0.046, 13.392], [3.754, 7.094, 15.138], [3.779, 8.86, 16.568], [6.72, 4.083, 17.176], [7.352, 0.409, 17.44], [5.681, 1.908, 15.198], [1.898, 6.702, 14.079], [8.835, 7.954, 13.765], [6.203, 5.689, 20.032], [5.833, 9.049, 15.638], [5.663, 6.095, 16.197], [5.589, 5.845, 12.334], [9.314, 4.381, 16.845]]}, "structure_after_r2SCAN": {"cell_angstrom": [10.5, 10.5, 29.0], "elements": "Si O O Si O O Si O O O O O O O O O O O Si Si O Si O O O O Si Si O O Si O O Si Si O Si O Si Si O O O O Si Si O O O O O O O Si Si O O O Si Si Si O O Si O O O Si O O O Si O O O O Hf O O O O Hf O O O O Hf O O O O O O Hf O Hf O O Hf O O O O Hf Hf Hf Hf Hf O Hf Hf Hf Hf O Hf Hf Hf O Hf O O O O Hf O Hf O O O O O O O O O O Hf O O Hf O Hf O O Ca O O Ca O Ca O O Ra Ca Ca O O Ca O Ra", "tags": "0010011010001101100100001001101110110010011110000110110111001001011101011112112111121122221212222122122211212111212211221112211122121222112221121111111111111111", "positions_angstrom": [[9.808, 4.388, 6.064], [6.827, 3.411, 7.858], [9.68, 6.449, 12.088], [0.954, 9.727, 6.511], [6.502, 7.398, 5.515], [5.004, 6.786, 9.864], [3.04, 4.515, 9.24], [2.878, 5.903, 8.42], [8.636, 7.463, 9.852], [0.759, 0.532, 5.525], [5.803, 4.938, 6.067], [9.678, 7.114, 7.519], [5.69, 4.63, 14.569], [4.257, 0.857, 11.525], [9.866, 4.404, 7.678], [3.08, 8.334, 9.392], [9.634, 1.356, 11.956], [4.779, 7.23, 7.352], [6.358, 0.833, 6.499], [8.659, 0.157, 11.243], [8.28, 4.0, 5.669], [10.03, 7.358, 5.956], [0.396, 3.266, 5.571], [7.738, 0.859, 7.398], [6.188, 4.513, 10.202], [0.888, 8.255, 5.83], [6.811, 3.658, 6.261], [10.007, 6.93, 10.568], [2.053, 10.028, 11.167], [4.859, 0.7, 7.215], [0.092, 4.203, 9.082], [2.862, 7.749, 12.131], [5.989, 2.472, 12.617], [3.263, 0.778, 7.65], [5.825, 3.366, 9.122], [3.552, 4.845, 10.773], [3.914, 7.117, 8.695], [10.159, 9.804, 7.533], [5.839, 1.476, 11.433], [6.037, 6.415, 6.71], [4.265, 3.652, 8.676], [-0.042, 3.834, 12.457], [5.934, 1.958, 9.865], [1.652, 3.756, 9.046], [5.075, 5.498, 10.836], [0.844, 1.93, 6.376], [7.196, 6.24, 7.869], [6.655, 10.052, 5.518], [10.175, 5.834, 5.389], [1.645, 1.988, 11.398], [10.517, 5.597, 9.847], [2.39, 1.992, 6.939], [0.724, 7.96, 10.511], [2.81, 0.922, 10.8], [7.415, 8.677, 5.912], [9.161, 9.373, 12.019], [9.948, 3.053, 10.02], [3.064, 1.024, 9.226], [9.21, 0.554, 8.045], [8.287, 7.394, 8.287], [0.064, 2.572, 11.432], [6.299, 2.237, 5.654], [8.869, 8.301, 5.268], [2.25, 8.42, 10.819], [10.222, 1.77, 7.576], [7.965, 4.743, 13.066], [7.04, 0.327, 11.477], [6.543, 5.446, 13.533], [7.6, 8.695, 7.555], [9.003, 0.323, 9.637], [2.43, 9.941, 7.179], [9.556, 5.077, 13.044], [9.573, 0.55, 19.906], [5.999, 2.627, 19.268], [7.574, 9.471, 18.967], [5.883, 9.557, 23.543], [-0.195, 9.593, 15.982], [4.042, 5.868, 17.886], [2.385, 9.56, 23.545], [2.405, 0.601, 19.954], [8.442, 9.056, 15.818], [0.89, 9.983, 19.138], [9.998, 8.419, 18.955], [4.13, 7.154, 21.54], [1.388, 9.698, 17.192], [5.694, 10.851, 19.946], [4.128, 3.157, 23.116], [9.381, 7.118, 23.501], [0.632, 9.879, 21.731], [2.382, 4.305, 23.554], [8.697, 2.793, 18.795], [5.879, 1.864, 23.487], [6.846, 6.924, 14.16], [2.382, 0.494, 22.011], [0.624, 1.909, 21.532], [5.884, 0.495, 22.014], [4.128, 1.904, 21.531], [2.735, 0.56, 14.796], [9.383, 0.498, 22.017], [9.383, 9.562, 23.549], [0.707, 4.181, 18.833], [4.133, 9.877, 21.725], [7.632, 1.908, 21.535], [4.133, 8.411, 23.121], [2.325, 4.678, 17.783], [8.01, 7.613, 19.385], [0.629, 3.156, 23.121], [5.453, 4.448, 18.771], [5.876, 4.305, 23.544], [0.704, 6.769, 19.317], [7.479, 1.11, 19.131], [-0.055, 2.518, 19.529], [7.634, 8.411, 23.122], [4.94, 8.464, 18.016], [5.88, 5.745, 22.02], [2.38, 5.746, 22.027], [4.012, 7.337, 19.358], [3.629, 0.987, 17.423], [0.632, 8.413, 23.126], [9.38, 1.866, 23.492], [2.186, 3.429, 16.248], [2.472, 5.87, 19.895], [7.434, 7.199, 17.578], [9.382, 5.748, 22.028], [7.635, 7.157, 21.539], [1.923, 1.456, 16.351], [0.728, 1.409, 18.12], [0.45, 8.682, 14.421], [7.632, 4.631, 21.734], [7.636, 9.88, 21.729], [2.187, 8.367, 19.4], [2.382, 7.118, 23.498], [1.111, 6.314, 17.42], [2.378, 1.863, 23.482], [0.631, 4.632, 21.739], [5.885, 7.115, 23.492], [6.771, 9.26, 16.972], [3.621, 3.438, 18.813], [4.127, 4.628, 21.729], [7.63, 3.159, 23.121], [9.379, 4.308, 23.554], [4.165, 1.512, 19.29], [9.344, 6.042, 19.828], [0.628, 7.159, 21.544], [4.882, 8.179, 13.473], [0.101, 0.884, 15.334], [10.132, 5.622, 14.423], [1.008, 0.125, 13.302], [3.62, 7.34, 15.025], [3.529, 9.219, 16.31], [6.388, 4.47, 17.159], [7.008, 0.771, 17.238], [5.443, 2.048, 15.145], [1.766, 6.806, 14.081], [8.76, 8.025, 13.715], [5.859, 6.15, 19.868], [5.589, 9.413, 15.392], [5.436, 6.332, 16.099], [5.566, 5.948, 12.279], [9.003, 4.823, 16.88]]}, "run_times": ["melt and quench of 2 cells with the learned potential PET-MAD, 64 runs (160 atoms): 3,443 to 6,582 s each on 4 vCPUs (AMD EPYC, Intel Xeon).", "r²SCAN relaxation, 127 runs (160 atoms): 231 to 2,718 s each on 16 vCPUs (AMD EPYC, Intel Xeon).", "HSE06 single point, 4 runs (160 atoms): 812 to 946 s each on 16 vCPUs (Intel Xeon)."]}